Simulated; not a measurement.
{"formula": "Ag2AlCr2S6", "space_group": "C2/m", "property": "phonon spectrum", "method": {"name": "harmonic phonons by finite displacements in r²SCAN", "program": "The DFT code for the forces and phonopy 4.13 for the interpolation, with our own scripts for the force constants and sums", "known_error": "In our tests on crystals that r²SCAN makes magnetic metals, the highest optical frequency at Γ, without any longitudinal shift, was typically 4% from the measured one and at worst 19% (12 crystals), but it gave a stable ferromagnet (hcp Co) a large imaginary mode in two programs."}, "notes": ["The force constants are from frozen waves at 6 distinct wavevectors, on a superlattice that is at least 11 Å across. The softest waves were calculated again with more k-points.", "The electrons are smeared by 0.15 eV, which weakens any anomaly that comes from the Fermi surface.", "The sums over the modes are given whether or not the crystal survives to each temperature, and leave out anharmonicity, thermal expansion, the electrons' part and the spins' part.", "The k-points can move a metal's low modes far: in our tests a denser mesh raised one by half in one metal, and made a large imaginary one real in another.", "An instability that the Fermi surface causes between the calculated wavevectors could be missed, as could a weak one to a uniform strain.", "The Debye temperature is that of a Debye spectrum with the same mean frequency, and can lie far from the usual one, which rests on the sound waves.", "The dispersion's lines are in the reciprocal axes of the conventional cell, and run from Γ up to the wave that doubles the primitive cell. A point with * is interpolated, which is least sure for the lowest branches, and can make a real mode imaginary.", "Wavevectors q are in the reciprocal axes of the conventional cell. After ≡ comes the shortest equivalent one.", "The remaining notes are on the crystal's structure and ground state.", "r²SCAN can give a metal moments that are too large, or that the real one lacks, and can choose the wrong order."], "caution": "Some of these results are doubtful; see the notes after them.", "structure": {"cell": {"a": 6.083, "b": 10.142, "c": 7.535, "beta": 105.76}, "sites": [["Ag", "4g", 0, 0.1671, 0], ["Al", "2c", 0, 0, 0.5], ["Cr", "4h", 0, 0.3496, 0.5], ["S", "4i", 0.3915, 0, 0.6934], ["S", "8j", 0.1083, 0.1694, 0.3251]], "relaxed_in": "r²SCAN", "starting_structure": "a calculated one from the Alexandria database"}, "values": {"has_imaginary_modes": null, "highest_frequency_cm-1": 421, "optical_frequencies_at_gamma_cm-1": [31, 38, 55, 59, 121, 157, 157, 174, 206, 213, 223, 230, 235, 238, 254, 261, 278, 285, 295, 302, 304, 311, 325, 329, 340, 371, 371, 386, 406, 414], "frequencies_at_zone_boundary_cm-1": {"q = (0, 0, 1/2)": [8, 11, 35, 37, 44, 47, 119, 124, 133, 155, 167, 206, 212, 225, 228, 230, 240, 253, 266, 275, 280, 295, 298, 299, 307, 320, 337, 342, 354, 373, 402, 409, 415], "q = (1, 0, 0) ≡ (0, 1, 0)": [29, 40, 40, 45, 61, 76, 120, 135, 137, 153, 178, 182, 188, 201, 211, 240, 248, 257, 260, 278, 287, 291, 292, 301, 317, 345, 350, 356, 364, 367, 376, 401, 419], "q = (1/2, 1/2, 1/2)": [33, 35, 44, 45, 92, 108, 122, 128, 140, 143, 152, 171, 192, 193, 216, 240, 256, 257, 259, 264, 285, 295, 303, 312, 316, 329, 345, 345, 368, 369, 393, 398, 417], "q = (1, 0, 1/2) ≡ (0, 1, 1/2)": [36, 38, 43, 48, 114, 123, 125, 126, 130, 147, 152, 170, 174, 208, 214, 246, 248, 254, 262, 275, 281, 283, 294, 301, 317, 340, 353, 360, 365, 366, 380, 397, 420], "q = (1/2, 1/2, 0)": [36, 37, 44, 44, 77, 89, 126, 128, 137, 147, 160, 170, 180, 208, 217, 241, 254, 255, 260, 266, 284, 294, 305, 313, 316, 329, 343, 358, 371, 371, 380, 399, 416]}, "dispersion_cm-1": {"(ζ, 0, 0)": {"ζ = 0": [0, 0, 0, 31, 38, 55, 59, 121, 157, 157, 174, 207, 213, 223, 230, 235, 238, 254, 261, 278, 285, 295, 302, 304, 311, 325, 329, 340, 371, 371, 386, 406, 414], "ζ = 1/2*": [35, 39, 41, 45, 72, 103, 111, 122, 140, 141, 159, 171, 200, 218, 221, 233, 237, 249, 268, 272, 286, 290, 306, 308, 317, 330, 342, 359, 367, 371, 380, 401, 417], "ζ = 1": [29, 40, 40, 45, 61, 76, 120, 135, 137, 153, 178, 182, 188, 201, 211, 240, 248, 257, 260, 278, 287, 291, 292, 301, 317, 345, 350, 356, 364, 367, 376, 401, 419]}, "(0, ζ, 0)": {"ζ = 0": [0, 0, 0, 31, 38, 55, 59, 121, 157, 157, 174, 207, 213, 223, 230, 235, 238, 254, 261, 278, 285, 295, 302, 304, 311, 325, 329, 340, 371, 371, 386, 406, 414], "ζ = 1/2*": [22, 30, 38, 38, 43, 82, 106, 112, 144, 166, 173, 185, 189, 208, 224, 238, 248, 249, 264, 281, 289, 297, 299, 303, 312, 335, 336, 350, 366, 377, 379, 406, 412], "ζ = 1": [29, 40, 40, 45, 61, 76, 120, 135, 137, 153, 178, 182, 188, 201, 211, 240, 248, 257, 260, 278, 287, 291, 292, 301, 317, 345, 350, 356, 364, 367, 376, 401, 419]}, "(0, 0, ζ)": {"ζ = 0": [0, 0, 0, 31, 38, 55, 59, 121, 157, 157, 174, 207, 213, 223, 230, 235, 238, 254, 261, 278, 285, 295, 302, 304, 311, 325, 329, 340, 371, 371, 386, 406, 414], "ζ = 1/4*": [7, 8, 34, 37, 51, 52, 73, 120, 154, 156, 170, 206, 213, 225, 227, 236, 237, 253, 263, 277, 282, 295, 300, 300, 309, 324, 332, 339, 365, 372, 394, 407, 415], "ζ = 1/2": [8, 11, 35, 37, 44, 47, 119, 124, 133, 155, 167, 206, 212, 225, 228, 230, 240, 253, 266, 275, 280, 295, 298, 299, 307, 320, 337, 342, 354, 373, 402, 409, 415]}}, "density_of_states": {"bin_width_cm-1": 25, "percent_of_modes": [0, 12, 2, 3, 5, 6, 7, 4, 5, 8, 7, 10, 7, 7, 8, 4, 5]}, "mean_frequency_cm-1": 229, "mean_frequency_by_element_cm-1": {"Ag": 81, "Al": 287, "Cr": 222, "S": 270}, "debye_temperature_of_the_mean_frequency_K": 438, "widest_gap_cm-1": 0, "zero_point_energy_meV_per_atom": 42.5, "vibrational_free_energy_meV_per_atom": {"50 K": 42, "100 K": 38, "200 K": 22, "298 K": -3, "600 K": -123, "1000 K": -339}, "vibrational_entropy_J_per_K_mol_atoms": {"50 K": 4.0, "100 K": 9.8, "200 K": 20.7, "298 K": 29.1, "600 K": 45.4, "1000 K": 57.9}, "isochoric_heat_capacity_J_per_K_mol_atoms": {"50 K": 5.5, "100 K": 11.8, "200 K": 19.4, "298 K": 22.1, "600 K": 24.2, "1000 K": 24.7}, "isochoric_specific_heat_at_298_K_J_per_g_K": 0.451, "mean_on_site_force_constant_N_per_m": {"Ag": 83, "Al": 148, "Cr": 178, "S": 153}, "rms_displacement_along_one_axis_at_298_K_Å": null, "rms_displacement_along_one_axis_at_0_K_Å": null, "rms_displacement_by_axis_at_298_K_Å": null}, "ground_state": {"method": "r²SCAN", "program": "dft", "energy_above_hull_meV_per_atom": 87, "magnetic_order": "antiferromagnetic", "kind_of_order_is_decided_in_this_method": false}, "notes_on_the_results": {"notes": ["The mode of 8 cm⁻¹ at q = (0, 0, 1/2) is within the calculation's noise of zero, and so might be imaginary.", "The zone's boundary is listed only where a wave doubles the cell. The softest mode there has 58% of its kinetic energy on S and 33% on Cr, and moves the atoms mostly along a.", "The spectrum has no gap wider than 6 cm⁻¹.", "A mode at Γ or on the zone's boundary is too soft, beside the calculation's noise, to be sure of its frequency or that it's real, so the displacements are unsettled and may be far off, and the sums at 50 to 200 K are less sure than the rest.", "It's calculated as a metal, without LO–TO splitting, so if the real crystal has a gap, the top of each band of modes may be too low.", "The forces are those of its calculated antiferromagnetic order at 0 K.", "The remaining notes are on the crystal's structure and ground state.", "The magnetic order is undecided, since the lowest states are too close to rank with confidence.", "The ground state's bands, in r²SCAN, touch or overlap only slightly, and that functional can close a real gap."]}, "run_times": {"this_property": ["r²SCAN single point, 101 runs (spin-polarised): from 50 s (22 atoms, 160 k-points) to 9.7 min (44 atoms, 80 k-points) on 16 vCPUs, summing to 5.0 h.", "phonopy, phonon spectrum and thermal properties from given force constants (11 atoms): 2 s on 4 vCPUs (Intel Xeon).", "phonopy, phonon density of states from given force constants (11 atoms): 2 s on 4 vCPUs (Intel Xeon).", "phonopy, phonon dispersion from given force constants (11 atoms): 1 s on 4 vCPUs (Intel Xeon).", "Together these used 80 vCPU-hours."]}}